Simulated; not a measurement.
{"formula": "K3TaPo3Se", "space_group": "R3m", "property": "refractive index and optical absorption", "method": {"name": "r²SCAN with spin–orbit coupling, by independent particles, with the shift that would give HSE06's gap without the coupling, and without excitons, local fields or phonons", "program": "dft", "known_error": "In our tests it missed 15 measured gaps of compounds of Tl, Pb or Bi by 0.4 eV on average, mostly too low, and eight refractive indices were 4% too high."}, "notes": ["Each transition is smeared by 0.1 eV, which limits how well an onset is placed.", "The remaining notes are on the crystal's structure and ground state.", "One compound that might be among its lowest competing phases, Ta₂₁Po₁₃ (structure by analogy, space group P6mm, with 136 atoms in its primitive cell), went uncalculated, so the energy above the hull may be too low.", "Nearly all the compounds of Po from which the hull is built are copies of like elements' compounds, so a missing competing phase is likelier than usual.", "Without spin–orbit coupling, the gap in r²SCAN+rVV10 of a compound of Pb, Bi or Po can be far wider than the real one, as it is in PbTe and Bi₂Te₃.", "With spin–orbit coupling a gap in r²SCAN+rVV10 is usually too narrow, so it needn't be nearer the real one than the gap without."], "values": {"refractive_index_at_long_wavelengths": 2.51, "electronic_permittivity": 6.3, "refractive_index_at_589_nm": 2.74, "refractive_index_at_589_nm_by_polarisation": {"across c": 2.79, "along c": 2.67}, "birefringence_at_long_wavelengths": 0.22, "birefringence_at_589_nm": 0.12, "abbe_number": null, "onset_of_direct_absorption_at_1_per_μm_eV": 1.26, "onset_above_band_gap_eV": 0.03, "onset_of_direct_absorption_at_10_per_μm_eV": 1.94, "direct_absorption_at_589_nm_per_μm": 13, "efficiency_of_an_ideal_solar_cell_0.5_μm_thick_by_direct_absorption_percent": 31.7}, "structure": {"cell": {"a": 12.155, "c": 7.19}, "sites": [["K", "9b", 0.1526, 0.8474, 0], ["Ta", "3a", 0, 0, 0.6299], ["Po", "9b", 0.1228, 0.8772, 0.5095], ["Se", "3a", 0, 0, 0.959]], "relaxed_in": "r²SCAN+rVV10", "starting_structure": "a guess, made by putting other elements into another crystal's structure, with its cell estimated from like compounds, by learned potentials and a fit to DFT's volumes"}, "ground_state": {"method": "r²SCAN+rVV10", "program": "dft", "energy_above_hull_meV_per_atom": 28, "magnetic_order": "none"}, "notes_on_the_results": {"notes": ["Every transition is moved up by 0.35 eV, which without the coupling would make the least direct gap 1.61 eV, as in HSE06. The coupling narrows r²SCAN's least direct gap by 0.38 eV, to 0.88 eV, which the shift makes 1.23 eV. It narrows r²SCAN's band gap by 0.38 eV, and the same change turns the 1.61 eV in HSE06 into 1.23 eV.", "Some polarisation reaches 1 per μm at 1.23 eV, and at 1.58 eV all of them do, a spread of 0.35 eV. By axis, it is first reached at 1.23 eV across c and 1.58 eV along c.", "Up to 8 eV, the mean ε₂, smoothed by 0.1 eV, has peaks of 6.6 at 3.3 eV, 5.2 at 4.1 eV and 5.7 at 6.8 eV.", "Light of 589 nm lies above the direct gap, so the index there is the real part of a complex one, which we haven't tested and which can change fast with the wavelength. The mean index doesn't rise from 656 nm to 486, where it is 2.90 and 2.84, so it has no Abbe number.", "Sunlight (AM1.5G) offers 38.6 mA/cm² above the band gap of 1.23 eV, of which a film 500 nm thick on a mirror, with no reflection at its front, absorbs 37.0. With only the radiative loss of a perfect absorber with that gap, a film's efficiency would be 31.7%.", "Without the coupling, by the same functional and shift, absorption would reach 1 per μm at 1.64 eV, which is 0.03 eV above its band gap of 1.61 eV; the spread between polarisations would be 0.42 eV; at 589 nm the absorption would be 8.0 per μm and the index 3.06; a film's efficiency would be 28.8%."]}, "run_times": {"this_property": ["r²SCAN single point, 2 runs (8 atoms): 15 s (32 k-points) and 24 s (135 k-points) on 4 vCPUs (Intel Xeon).", "r²SCAN single point with band energies, 2 runs (8 atoms, 32 k-points): 16 s (bands at 3 k-points) and 25 s (bands at 33 k-points) on 4 vCPUs (Intel Xeon).", "HSE06 single point (8 atoms, 4×4×4 k-mesh): 26 s on 16 vCPUs (Intel Xeon).", "r²SCAN+SOC single point with band energies (8 atoms, 32 k-points, with a search for the band edges over many further k-points): 1.8 min on 16 vCPUs (Intel Xeon).", "r²SCAN+SOC single point with independent-particle optics (8 atoms, 5×5×5 k-mesh, 15×15×15 k-mesh for the optics, 114 empty bands): 24 min on 32 vCPUs (Intel Xeon).", "r²SCAN single point with independent-particle optics (8 atoms, 5×5×5 k-mesh, 15×15×15 k-mesh for the optics, 57 empty bands): 3.0 min on 16 vCPUs (AMD EPYC).", "r²SCAN single point with independent-particle optics (8 atoms, 4×4×4 k-mesh, 57 empty bands, k·p interpolation between the k-points): 8.6 min on 4 vCPUs (Intel Xeon).", "Together these used 15 vCPU-hours."]}}